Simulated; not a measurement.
{"formula": "NaNbF5", "space_group": "C2/c", "property": "refractive index and optical absorption", "method": {"name": "r²SCAN by independent particles, moved to HSE06's gap, without excitons, local fields, phonons or spin–orbit coupling", "program": "dft", "known_error": "We have no test on magnets, and in our tests on 54 other crystals with direct gaps over 1.2 eV, it missed the refractive index measured below the gap by 3% on average."}, "notes": ["The onsets share the error of HSE06's gap. In our one test on a magnet of a 4d or 5d metal HSE06's gap was about 2 eV wider than the measured one, and in 44 magnetic insulators of 3d metals it missed by 0.7 eV on average.", "Coordinates of k are in the reciprocal axes of the conventional cell.", "The remaining notes are on the crystal's structure and ground state.", "r²SCAN can choose the wrong magnetic order, or give one to a crystal that really has none."], "caution": "Some of these results are doubtful; see the notes after them.", "structure": {"cell": {"a": 9.09, "b": 6.68, "c": 7.917, "beta": 114.48}, "sites": [["Na", "4e", 0, 0.4741, 0.25], ["Nb", "4a", 0, 0, 0], ["F", "4e", 0, 0.0877, 0.25], ["F", "8f", 0.0212, 0.2914, 0.9696], ["F", "8f", 0.2286, 0.0396, 0.6236]], "relaxed_in": "r²SCAN", "starting_structure": "a calculated one from the Alexandria database"}, "values": {"refractive_index_at_long_wavelengths": 1.52, "electronic_permittivity": 2.31, "refractive_index_at_589_nm": 1.8, "refractive_index_at_589_nm_by_polarisation": {"along b": 1.49, "perpendicular to the bc plane": 1.51, "along c": 2.28}, "birefringence_at_long_wavelengths": 0.115, "birefringence_at_589_nm": 0.794, "abbe_number": null, "onset_of_direct_absorption_at_1_per_μm_eV": 2.17, "onset_above_band_gap_eV": 0.0, "onset_of_direct_absorption_at_10_per_μm_eV": 2.21, "direct_absorption_at_589_nm_per_μm": 0, "efficiency_of_an_ideal_solar_cell_0.5_μm_thick_by_direct_absorption_percent": 14.9}, "ground_state": {"method": "r²SCAN", "program": "dft", "energy_above_hull_meV_per_atom": 54, "magnetic_order": "ferromagnetic", "kind_of_order_is_decided_in_this_method": false}, "notes_on_the_results": {"notes": ["Every transition is moved up by 1.42 eV, which makes the least direct gap 2.17 eV, as in HSE06. That is also its band gap.", "The transition across r²SCAN's least direct gap, at the zone-boundary point k = (1, 0, 0), is forbidden or nearly so: its Kane energy 2|p|²/m is under 0.01 eV. No transition at that point up to 3.0 eV higher has a mean Kane energy of 1 eV. But absorption is strong just above that gap, so the transition across the least direct gap doesn't describe the edge.", "Some polarisation reaches 1 per μm at 2.17 eV, but from 3.03 to 4.36 eV none does, and only at 7.40 eV do they all. The first polarisation lies along c and the last at 51° from a, 64° apart. In between, the strongest absorption falls back to 0.00 per μm, at 3.22 eV.", "Up to 9 eV, the mean ε₂, smoothed by 0.1 eV, has peaks of 1.6 at 2.3 eV, 2.3 at 8.2 eV and 2.8 at 8.6 eV.", "The mean index doesn't rise from 656 nm to 486, where it is 1.63 and 1.23, so it has no Abbe number.", "Sunlight (AM1.5G) offers 11.1 mA/cm² above the band gap of 2.17 eV, of which a film 500 nm thick on a mirror, with no reflection at its front, absorbs 8.7. With only the radiative loss of a perfect absorber with that gap, a film's efficiency would be 14.9%. That is as uncertain as the absorption near the edge.", "The shift exceeds the gap that it corrects, so the strength of the absorption near the edge is uncertain. Where that absorption is strong, the index is uncertain too, even at long wavelengths. In a magnet one shift for all transitions is crude, and those within an ion's own shell, which colour many such crystals, are missing.", "A weaker band lies below the main absorption, and the onset at 1 per μm may be either's.", "The remaining notes are on the crystal's structure and ground state.", "The crystal's relaxation moved far from the starting structure.", "The magnetic order is undecided, since the lowest states are too close to rank with confidence.", "Without a U, the gap in r²SCAN of a compound with moments on an open d shell can be several times too narrow."]}, "run_times": {"this_property": ["HSE06 single point with band energies (14 atoms, 45 k-points, bands at 6 k-points, spin-polarised): 50 s on 16 vCPUs (Intel Xeon).", "r²SCAN single point with independent-particle optics (14 atoms, 192 k-points, 114 bands, k·p interpolation between the k-points, spin-polarised): 28 s on 16 vCPUs (AMD EPYC).", "r²SCAN single point with independent-particle optics (14 atoms, 192 k-points, 1 k-point for the optics, 29 empty bands, spin-polarised): 14 s on 16 vCPUs (AMD EPYC).", "Together these used 25 vCPU-minutes."]}}